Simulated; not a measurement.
{"formula": "KMg(NH)(NH2)", "space_group": "Pnma", "property": "refractive index and optical absorption", "method": {"name": "r²SCAN by independent particles, moved to HSE06's gap, without excitons, local fields, phonons or spin–orbit coupling", "program": "dft", "known_error": "In our tests on 54 crystals with direct gaps over 1.2 eV, it missed the refractive index measured below the gap by 3% on average, while Abbe numbers were about a quarter too high, and absorption near the edge was often only half the measured."}, "notes": ["The onsets share the error of HSE06's gap. In our tests on 150 semiconductors to which it gave 1 to 4 eV, HSE06 missed the measured gap by 0.3 eV on average, and was up to about 1 eV too narrow in ionic ones.", "The remaining notes are on the crystal's structure and ground state.", "The gap in r²SCAN is typically 20 to 30% too narrow, by our tests."], "structure": {"cell": {"a": 9.433, "b": 3.649, "c": 9.788}, "sites": [["K", "4c", 0.2372, 0.25, 0.1713], ["Mg", "4c", 0.4617, 0.25, 0.896], ["N", "4c", 0.0068, 0.25, 0.8106], ["N", "4c", 0.1245, 0.25, 0.4586], ["H", "4c", 0.2328, 0.25, 0.4602], ["H", "8d", 0.0428, 0.0328, 0.8657]], "relaxed_in": "r²SCAN", "starting_structure": "a measured one, of the deuterated compound, from the Crystallography Open Database"}, "values": {"refractive_index_at_long_wavelengths": 1.67, "electronic_permittivity": 2.8, "refractive_index_at_589_nm": 1.71, "refractive_index_at_589_nm_by_polarisation": {"along a": 1.7, "along b": 1.71, "along c": 1.73}, "birefringence_at_long_wavelengths": 0.024, "birefringence_at_589_nm": 0.033, "abbe_number": 23, "onset_of_direct_absorption_at_1_per_μm_eV": 3.27, "onset_above_band_gap_eV": 0.16, "onset_of_direct_absorption_at_10_per_μm_eV": 4.94, "direct_absorption_at_589_nm_per_μm": 0, "efficiency_of_an_ideal_solar_cell_0.5_μm_thick_by_direct_absorption_percent": 2.2}, "ground_state": {"method": "r²SCAN", "program": "dft", "energy_above_hull_meV_per_atom": 0, "magnetic_order": "none"}, "notes_on_the_results": {"notes": ["Every transition is moved up by 0.77 eV, which makes the least direct gap 3.11 eV, as in HSE06. That is also its band gap.", "The transition across r²SCAN's least direct gap, at Γ, is forbidden or nearly so: its Kane energy 2|p|²/m is under 0.01 eV. The first transition at that point whose mean Kane energy is 1 eV or more lies 0.63 eV higher.", "Some polarisation reaches 1 per μm at 3.17 eV, and at 3.84 eV all of them do, a spread of 0.67 eV. By axis, it is first reached at 3.84 eV along a, 3.17 eV along b and 3.73 eV along c.", "Up to 10 eV, the mean ε₂, smoothed, has peaks of 2.8 at 7.7 eV and 2.6 at 8.7 eV.", "Sunlight (AM1.5G) offers 1.3 mA/cm² above the band gap of 3.11 eV, of which a film 500 nm thick on a mirror, with no reflection at its front, absorbs 0.8. With only the radiative loss of a perfect absorber with that gap, a film's efficiency would be 2.2%."]}, "run_times": {"this_property": ["HSE06 single point (28 atoms, 32 k-points): 18 s on 16 vCPUs (AMD EPYC).", "r²SCAN single point with independent-particle optics, 2 runs (28 atoms, 48 k-points): 22 s (1 k-point for the optics, 39 empty bands) and 5.2 min (77 empty bands) on 4 vCPUs (AMD EPYC).", "Together these used 27 vCPU-minutes."]}}